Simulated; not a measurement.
{"formula": "Si2ON2", "space_group": "Cmc2_1", "property": "infrared spectrum", "method": {"name": "r²SCAN, from the harmonic vibrations at Γ and the Born charges", "program": "dft", "known_error": "In our tests of r²SCAN on 200 measured infrared and Raman lines of 41 crystals, half of the frequencies were within 1.6% and nine in ten within 7%, soft ones worst, but no intensity was compared with a measurement."}, "notes": ["By symmetry, the optical modes are 7A2, seen in Raman spectra alone; and 7A1 + 6B1 + 7B2, seen in both Raman and infrared spectra.", "The lines are at their harmonic, transverse frequencies. Stability away from Γ wasn't calculated. Only some are described one by one, mostly the strongest. Intensities are areas, averaged over directions and for a mole of the formula as it's written. A relative one has the largest as 100, and is null where symmetry forbids the line. Brackets give the direction of the field that is absorbed. Only the main shares of the kinetic energy are given. A line with no motion named may still stretch bonds.", "The remaining notes are on the crystal's structure and ground state.", "The gap in r²SCAN is typically 20 to 30% too narrow, by our tests."], "caution": "Some of these results are doubtful; see the notes after them.", "values": {"infrared_active_lines": 20, "strongest_line_cm-1": 926, "its_intensity_km_per_mol": 1594, "total_intensity_km_per_mol": 5744, "highest_polar_longitudinal_frequency_cm-1": 1228, "lines": [{"frequency_cm-1": 185, "symmetry": "A1 (∥ c)", "relative_intensity": 0, "raman_active": true, "kinetic_energy": "O 59%, N 27%"}, {"frequency_cm-1": 436, "symmetry": "B2 (∥ b)", "relative_intensity": 13, "raman_active": true, "kinetic_energy": "N 54%, O 23%, Si 23%"}, {"frequency_cm-1": 517, "symmetry": "B1 (∥ a)", "relative_intensity": 18, "raman_active": true, "kinetic_energy": "N 70%, Si 29%"}, {"frequency_cm-1": 892, "symmetry": "A1 (∥ c)", "relative_intensity": 89, "raman_active": true, "kinetic_energy": "N 71%, Si 29%", "motion": "stretches Si–N"}, {"frequency_cm-1": 901, "symmetry": "B1 (∥ a)", "relative_intensity": 29, "raman_active": true, "kinetic_energy": "N 78%, Si 21%", "motion": "stretches Si–N"}, {"frequency_cm-1": 926, "symmetry": "B2 (∥ b)", "relative_intensity": 100, "raman_active": true, "kinetic_energy": "N 73%, Si 27%", "motion": "stretches Si–N"}, {"frequency_cm-1": 947, "symmetry": "A1 (∥ c)", "relative_intensity": 23, "raman_active": true, "kinetic_energy": "N 80%, Si 20%", "motion": "stretches Si–N"}, {"frequency_cm-1": 989, "symmetry": "B1 (∥ a)", "relative_intensity": 36, "raman_active": true, "kinetic_energy": "N 74%, Si 16%", "motion": "stretches Si–N"}, {"frequency_cm-1": 1080, "symmetry": "B1 (∥ a)", "relative_intensity": 33, "raman_active": true, "kinetic_energy": "O 69%, N 18%", "motion": "stretches Si–O"}, {"frequency_cm-1": 1081, "symmetry": "A2", "relative_intensity": null, "raman_active": true, "kinetic_energy": "O 69%, N 18%", "motion": "stretches Si–O"}], "all_absorbing_lines_cm-1": [185, 218, 253, 325, 373, 434, 436, 494, 517, 652, 680, 732, 733, 892, 901, 926, 947, 988, 989, 1080], "their_relative_intensities": [0, 0, 1, 2, 8, 1, 13, 5, 18, 0, 2, 0, 0, 89, 29, 100, 23, 1, 36, 33]}, "structure": {"cell": {"a": 8.885, "b": 5.502, "c": 4.856}, "sites": [["Si", "8b", 0.1768, 0.1506, 0], ["O", "4a", 0, 0.2108, 0.0513], ["N", "8b", 0.2183, 0.1241, 0.6552]], "relaxed_in": "r²SCAN", "starting_structure": "a measured one from the Crystallography Open Database"}, "ground_state": {"method": "r²SCAN", "program": "dft", "energy_above_hull_meV_per_atom": 0, "magnetic_order": "none"}, "notes_on_the_results": {"notes": ["The second strongest line, at 892 cm⁻¹, is 89% as strong as the strongest, so a small error could make them change places.", "The Born charges, as means over directions and each element's atoms, are 3.33 for Si, −1.99 for O and −2.34 for N."]}, "run_times": {"this_property": ["r²SCAN DFPT Γ-point phonons, permittivity and Born charges with their ground state (10 atoms, 72 k-points, 288-point k-mesh for the field's response in a reduced basis): 71 s on 16 vCPUs (AMD EPYC)."]}}